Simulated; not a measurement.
{"formula": "TiNb3O6", "space_group": "R-3", "property": "core-level shift in X-ray photoemission", "of": {"line": "O 1s", "reference": "IrO₂, in space group 136"}, "method": {"name": "r²SCAN without a U or spin–orbit coupling, with a core electron taken out of one atom in a supercell of 80 atoms, and the valence electrons relaxed (ΔSCF). Our own script subtracts the reference crystal's result", "program": "VASP 6.6.1, with our DFT code and pydefect 0.10.1 for a charged supercell's images", "known_error": "In our tests on 16 lines of oxides with a gap, 11 shifts were 0.4 to 1.5 eV above the measured ones, by 1.1 on average, and the others, which were Ti's and those of the narrow-gap Bi₂O₂Se, were up to 0.8 below them."}, "notes": ["The hole leaves the supercell charged. The screening part includes a correction of +0.22 eV for its periodic images, with the electrons' permittivity of 8.6 to 9.7 that our DFT code gives in r²SCAN.", "Counted from the valence band's top, as the known error's measurements of such crystals are too, a shift tells as much of that top as of the atom's charge. Counted from the Fermi level, as most spectra are, the line would lie higher by up to that top's real distance from the conduction band. The top is r²SCAN's, whose error differs between kinds of state, so a small shift between two crystals with unlike tops may be the functional's.", "The sites of O are numbered as the structure lists them, and a value without a site is the mean over its atoms.", "A positive shift is a higher binding energy than the reference's. The initial-state part is from the level's depth in the ground state, and the screening part is positive where the hole is screened less well than in the reference. Satellites, vibrations and surfaces are left out.", "The level's depth is from the crystal's own cell, and the screening part from two runs of the supercell with the same settings, with the hole and without. There the hole's atom is a species of its own, and the others may have softer PAW files.", "The reference was calculated at its measured structure.", "The remaining notes are on the crystal's structure and ground state.", "In our tests on oxides, the gap in r²SCAN with a U missed measured ones by 0.5 eV on average, and was about as often too wide as too narrow."], "structure": {"cell": {"a": 7.934, "c": 14.419}, "sites": [["Ti", "6c", 0, 0, 0.2265], ["Nb", "18f", 0.0213, 0.2168, 0.4223], ["O", "18f", 0.027, 0.2062, 0.6733], ["O", "18f", 0.0771, 0.2376, 0.1665]], "relaxed_in": "r²SCAN+U (U = 1.4 eV on Ti)", "starting_structure": "a calculated one from the Materials Project"}, "values": {"binding_energy_from_the_valence_band_top_eV": 530.31, "binding_energy_shift_eV": 0.31, "initial_state_part_eV": -0.57, "screening_part_eV": 0.88, "binding_energy_from_the_valence_band_top_by_site_eV": {"O1": 530.31, "O2": 530.3}, "binding_energy_shift_by_site_eV": {"O1": 0.31, "O2": 0.3}, "initial_state_part_by_site_eV": {"O1": -0.57, "O2": -0.57}, "screening_part_by_site_eV": {"O1": 0.88, "O2": 0.87}, "counted_from": "the valence band's top", "reference_counted_from": "the Fermi level"}, "ground_state": {"method": "r²SCAN+U", "program": "our DFT code", "energy_above_hull_meV_per_atom": 0, "magnetic_order": "none"}, "run_times": {"this_property": ["Our DFT code, r²SCAN DFPT permittivity and Born charges with their ground state (20 atoms, 162 k-points, 162-point k-mesh for the density and further k-points of its own for the field's response): 22 s on 16 vCPUs (AMD EPYC).", "pydefect, image-charge correction: 2 s on 4 vCPUs (AMD EPYC).", "Its runs, timed or not, include those on its reference."]}}